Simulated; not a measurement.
{"formula": "Rb2WS4", "space_group": "Pnma", "property": "orbital make-up of the electronic states", "method": {"name": "r²SCAN+rVV10, with Löwdin's projections of the states", "program": "our DFT code", "known_error": "In our tests on 61 crystals, our DFT code and VASP agreed within 0.05 eV on a centre and 1 point on a share nine times in ten, but another choice of orbitals often changes a share by 10 to 60% of itself, and typically moves a centre by 0.1 eV, or by 0.3 for an early metal's d and 0.7 for a metal's p."}, "notes": ["Our DFT code projects the states on free atoms' orbitals, made orthogonal by Löwdin's method, and our own script averages over energy, so counts and shares are approximate.", "A shell's centre is the mean energy of the middle 80% of its filled states, over all its element's atoms, and its marks are the means around their 10% and 90% points. Its count includes its share of the bonds, so a formally empty shell has one too.", "Energies are from the valence-band top, and states are counted down to −17 eV. A shell may have gaps between its marks, so its centre is a mean and needn't be a level. Weight in a distant band can pull a mark far out, and the centre too.", "The shares of the highest filled and the lowest empty state are means over any states that are degenerate with them. Those within 0.3 eV can differ, since a flatter band nearby can outweigh that state.", "The rest of the states lies in shells that aren't named, such as most elements' outer s, or in no orbital, as between the atoms. Most metals' empty p shells aren't projected on, so their neighbours' counts and shares take in part of that weight.", "These states are calculated without spin–orbit coupling, which would split Rb 4p and W 5d.", "The remaining notes are on the crystal's structure and ground state.", "The gap in r²SCAN+rVV10 is typically 20 to 30% too narrow, by our tests."], "values": {"filled_shells": {"Rb 4p": {"electrons_per_atom": 6.0, "centre_eV": -9.87, "lower_mark_eV": -10.0, "upper_mark_eV": -9.7}, "W 5d": {"electrons_per_atom": 4.6, "centre_eV": null, "lower_mark_eV": null, "upper_mark_eV": -2.5}, "S 3p": {"electrons_per_atom": 4.7, "centre_eV": -1.81, "lower_mark_eV": -3.3, "upper_mark_eV": -0.3}}, "shares_within_0.3_eV_of_the_valence_band_top_percent": {"S 3p": 98, "W 5d": 1, "the rest": 2}, "shares_within_0.3_eV_of_the_conduction_band_bottom_percent": {"W 5d": 54, "S 3p": 35, "the rest": 11}, "shares_of_the_highest_filled_state_percent": {"S 3p": 99, "the rest": 1}, "shares_of_the_lowest_empty_state_percent": {"W 5d": 57, "S 3p": 29, "the rest": 14}}, "structure": {"cell": {"a": 9.624, "b": 6.993, "c": 12.384}, "sites": [["Rb", "4c", 0.0412, 0.25, 0.1664], ["Rb", "4c", 0.3404, 0.25, 0.8908], ["W", "4c", 0.2517, 0.25, 0.5727], ["S", "4c", 0.213, 0.25, 0.3984], ["S", "4c", 0.4764, 0.25, 0.6075], ["S", "8d", 0.1549, 0.503, 0.6438]], "relaxed_in": "r²SCAN+rVV10", "starting_structure": "a measured one from the Crystallography Open Database"}, "ground_state": {"method": "r²SCAN+rVV10", "program": "our DFT code", "energy_above_hull_meV_per_atom": 0, "magnetic_order": "none"}, "notes_on_the_results": {"notes": ["Part of W 5d lies far down, among the s bands, which pull its lower mark down to −8.2 eV, and can pull its centre too, which comes out at −3.07 eV, so neither is given as a value.", "The highest energy at which Rb 4p holds most of the states is −9.59 eV, and the next band begins 5.90 eV above that."]}, "run_times": {"this_property": ["Our DFT code, r²SCAN+rVV10 single point with density of states (28 atoms, 36 k-points, 240-point k-mesh for the density of states): 80 s on 16 vCPUs (AMD EPYC)."]}}